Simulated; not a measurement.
{"formula": "Na4CeAc3S8", "space_group": "R-3m", "property": "refractive index and optical absorption", "method": {"name": "r²SCAN+rVV10 by independent particles, moved to HSE06's gap, without excitons, local fields, phonons or spin–orbit coupling", "program": "dft", "known_error": "We have no test on magnets, and in our tests on 54 other crystals with direct gaps over 1.2 eV, it missed the refractive index measured below the gap by 3% on average."}, "notes": ["Spin–orbit coupling, which is left out, splits a partly filled f shell, and may change the gap and this spectrum markedly.", "The onsets share the error of HSE06's gap. We have no test on such magnets, and in our tests on 44 magnetic insulators of 3d metals HSE06 missed the measured gap by 0.7 eV on average.", "Coordinates of k are in the reciprocal axes of the conventional cell.", "The remaining notes are on the crystal's structure and ground state.", "r²SCAN leaves the 4f electron of trivalent Ce at the Fermi level, which can make an insulator a metal. A partly filled 4f shell has several states in r²SCAN, and a calculation can end in one that is up to 0.1 eV per atom above the lowest.", "r²SCAN+rVV10 can choose the wrong magnetic order, or give one to a crystal that really has none."], "caution": "Some of these results are doubtful; see the notes after them.", "structure": {"cell": {"a": 8.6, "c": 19.739}, "sites": [["Na", "3a", 0, 0, 0], ["Na", "9e", 0.5, 0, 0], ["Ce", "3b", 0, 0, 0.5], ["Ac", "9d", 0.5, 0, 0.5], ["S", "6c", 0, 0, 0.2491], ["S", "18h", 0.1621, 0.8379, 0.5807]], "relaxed_in": "r²SCAN+rVV10", "starting_structure": "a calculated one from the Alexandria database"}, "values": {"refractive_index_at_long_wavelengths": 2.02, "electronic_permittivity": 4.08, "refractive_index_at_589_nm": 2.07, "refractive_index_at_589_nm_by_polarisation": {"across c": 2.1, "along c": 2.01}, "birefringence_at_long_wavelengths": 0.085, "birefringence_at_589_nm": 0.094, "abbe_number": 29, "onset_of_direct_absorption_at_1_per_μm_eV": 5.16, "onset_above_band_gap_eV": 1.96, "onset_of_direct_absorption_at_10_per_μm_eV": 5.56, "direct_absorption_at_589_nm_per_μm": 0, "efficiency_of_an_ideal_solar_cell_0.5_μm_thick_by_direct_absorption_percent": 0.6}, "ground_state": {"method": "r²SCAN+rVV10", "program": "dft", "energy_above_hull_meV_per_atom": 10, "magnetic_order": "ferromagnetic", "kind_of_order_is_decided_in_this_method": false}, "notes_on_the_results": {"notes": ["Every transition is moved up by 2.16 eV, which makes the least direct gap 3.20 eV, as in HSE06. That is also its band gap. The calculated cell is nearly 4 copies of a smaller one, whose bands it folds together, so the least direct gap here may be an indirect gap of that smaller cell.", "The transition across r²SCAN+rVV10's least direct gap, at the zone-boundary point k = (0.5, 0, 0.5) in this cell's folded zone, is forbidden or nearly so: its Kane energy 2|p|²/m is under 0.01 eV. The first transition at that point whose mean Kane energy is 1 eV or more lies 2.87 eV higher.", "Direct absorption that is under 1 per μm, but can still matter in a thick piece, begins at the least direct gap of 3.20 eV.", "The polarisations' onsets lie close together: their spread, from where one reaches 1 per μm to where all do, is 0.03 eV.", "Up to 10 eV, the mean ε₂, smoothed by 0.1 eV, has a peak of 7.8 at 8.9 eV.", "Sunlight (AM1.5G) offers 1.1 mA/cm² above the band gap of 3.20 eV, of which a film 500 nm thick on a mirror, with no reflection at its front, absorbs 0.2. With only the radiative loss of a perfect absorber with that gap, a film's efficiency would be 0.6%. That is as uncertain as the absorption near the edge.", "The shift exceeds the gap that it corrects, so the strength of the absorption near the edge is uncertain. Where that absorption is strong, the index is uncertain too, even at long wavelengths. In a magnet one shift for all transitions is crude, and those within an ion's own shell, which colour many such crystals, are missing. r²SCAN+rVV10 misplaces the f levels of Ce, so the transitions from or to them are unreliable.", "The remaining notes are on the crystal's structure and ground state.", "The magnetic order is undecided, since the lowest states are too close to rank with confidence. The spins lie 8.2 Å or more apart and hardly couple, so they would be paramagnetic at all but the lowest temperatures.", "Beside the open 4f shell of trivalent Ce, the gap in r²SCAN+rVV10 usually opens at the 4f levels, and one of this size was typically a third of HSE06's in our tests."]}, "run_times": {"this_property": ["HSE06 single point with band energies (16 atoms, 16 k-points, bands at 3 k-points, spin-polarised): 3.4 min on 32 vCPUs (Intel Xeon).", "r²SCAN+rVV10 single point with independent-particle optics, 2 runs (16 atoms, 128 k-points, spin-polarised): 78 s (1 k-point for the optics, 73 empty bands) and 19 min (124 empty bands, k·p interpolation between the k-points) on 16 vCPUs (Intel Xeon).", "Together these used 7.2 vCPU-hours."]}}